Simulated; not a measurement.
{"formula": "Cs2RbGe2Cl7", "space_group": "C2/m", "property": "electric field gradients and quadrupole couplings", "method": {"name": "r²SCAN+rVV10", "program": "dft", "known_error": "In our tests on 74 crystals, 83 quadrupole couplings of various elements lay typically 10% from the measured ones, and within 25% four times in five, though small ones can be far off."}, "notes": ["The gradients are for atoms at rest. Vzz is the tensor's principal value of largest size. A coupling is the size of eQVzz/h, for the isotope's tabulated quadrupole moment Q (Stone, IAEA, INDC(NDS)-0833, 2021). A site's number counts its element's sites in the structure's order.", "The remaining notes are on the crystal's structure and ground state.", "The gap of a halide in r²SCAN+rVV10 is typically 25 to 35% too narrow, by our tests."], "values": {"sites": {"Cs": {"Vzz_1e21_V_per_m2": -2.01, "asymmetry": 0.21, "isotope": "133Cs", "quadrupole_coupling_size_MHz": 0.167, "highest_NQR_line_MHz": 0.036}, "Rb": {"Vzz_1e21_V_per_m2": 0.9, "asymmetry": 0.43, "isotope": "87Rb", "quadrupole_coupling_size_MHz": 2.89, "highest_NQR_line_MHz": 1.49}, "Ge": {"Vzz_1e21_V_per_m2": -4.85, "asymmetry": 0.64, "isotope": "73Ge", "quadrupole_coupling_size_MHz": 23.0, "highest_NQR_line_MHz": 3.7}, "Cl1": {"Vzz_1e21_V_per_m2": 11.8, "asymmetry": 0.0, "Vzz_axis": "towards a neighbouring Ge", "isotope": "35Cl", "quadrupole_coupling_size_MHz": 23.4, "highest_NQR_line_MHz": 11.7}, "Cl2": {"Vzz_1e21_V_per_m2": 6.38, "asymmetry": 0.03, "Vzz_axis": "towards a neighbouring Ge", "isotope": "35Cl", "quadrupole_coupling_size_MHz": 12.6, "highest_NQR_line_MHz": 6.3}, "Cl3": {"Vzz_1e21_V_per_m2": 12.9, "asymmetry": 0.07, "Vzz_axis": "towards a neighbouring Ge", "isotope": "35Cl", "quadrupole_coupling_size_MHz": 25.5, "highest_NQR_line_MHz": 12.7}}}, "structure": {"cell": {"a": 7.438, "b": 7.515, "c": 14.026, "beta": 103.8}, "sites": [["Cs", "4i", 0.1828, 0, 0.3612], ["Rb", "2a", 0, 0, 0], ["Ge", "4i", 0.3924, 0, 0.8061], ["Cl", "2b", 0, 0.5, 0], ["Cl", "4i", 0.2954, 0, 0.612], ["Cl", "8j", 0.1761, 0.2302, 0.8167]], "relaxed_in": "r²SCAN+rVV10", "starting_structure": "a calculated one from the Alexandria database"}, "ground_state": {"method": "r²SCAN+rVV10", "program": "dft", "energy_above_hull_meV_per_atom": 26, "magnetic_order": "none"}, "notes_on_the_results": {"notes": ["By Löwdin's projections, Cl1's p orbital along the axis of Vzz holds 1.65 electrons, and the two across it 1.94 each on average; Cl2's p orbital along the axis of Vzz holds 1.72 electrons, and the two across it 1.87 each on average; Cl3's p orbital along the axis of Vzz holds 1.62 electrons, and the two across it 1.90 each on average. These counts move charge from anions to cations, so they compare only between sites with like neighbours, and to about 0.03 electron. In our tests such counts followed large changes of a gradient, but not always those of about 10%."]}, "run_times": {"this_property": ["r²SCAN+rVV10 single point with electric field gradients (12 atoms, 120 k-points): 6 s on 16 vCPUs (AMD EPYC).", "r²SCAN+rVV10 single point (12 atoms, 120 k-points): 9 s on 16 vCPUs (Intel Xeon).", "Together these used 4.0 vCPU-minutes."]}}